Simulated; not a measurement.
{"formula": "MgTiIrAl", "space_group": "F-43m", "property": "band gap under pressure", "method": {"name": "r²SCAN, from cells of slightly less and more volume with the shape and atoms relaxed, at 0 K", "program": "dft", "known_error": "In our tests of r²SCAN on nine mostly stiff crystals without moments, the gap's dE/d ln V was on average 1.0 eV from the measured one and its dE/dP 7 meV per GPa, though a soft crystal's error per GPa can be many times that."}, "notes": ["The slopes leave out spin–orbit coupling, which can change them.", "The remaining notes are on the crystal's structure and ground state.", "In an intermetallic compound, boride, carbide or silicide of a transition metal, the gap in r²SCAN can be too wide as well as too narrow."], "caution": "Some of these results are doubtful; see the notes after them.", "values": {"gap_slope_with_pressure_meV_per_GPa": 1.3, "gap_slope_with_log_volume_eV": -0.21, "least_direct_gap_slope_with_log_volume_eV": -1.9, "hydrostatic_bulk_modulus_GPa": 161}, "structure": {"cell": {"a": 6.215}, "sites": [["Mg", "4a", 0, 0, 0], ["Ti", "4c", 0.25, 0.25, 0.25], ["Ir", "4b", 0.5, 0.5, 0.5], ["Al", "4d", 0.75, 0.75, 0.75]], "relaxed_in": "r²SCAN", "starting_structure": "a calculated one from the Open Quantum Materials Database"}, "ground_state": {"method": "r²SCAN", "program": "dft", "energy_above_hull_meV_per_atom": 7, "band_gap_eV": 1.11, "band_gap_with_spin_orbit_eV": 1.04, "magnetic_order": "none"}, "notes_on_the_results": {"notes": ["With 2% less and more volume (steps of 0.02 in ln V), and the shape and atoms relaxed, the pressure changes by +3.35 and −3.08 GPa, which is a bulk modulus of 161 GPa.", "The r²SCAN gap changes by +4 meV when squeezed and by −4 meV when stretched, so dE/d ln V is −0.21 eV and dE/dP is 1.3 meV per GPa.", "The least direct gap changes by +38 meV when squeezed and by −38 meV when stretched, so its dE/d ln V is −1.90 eV and its dE/dP is 11.8 meV per GPa.", "A slope of under 1 eV in the volume is within the method's error, so even its sign is unsure."]}, "run_times": {"this_property": ["r²SCAN relaxation in a fixed cell, 3 runs (4 atoms, 9×9×9 k-mesh, 1 step): 7 to 8 s each on 4 vCPUs (AMD EPYC), summing to 23 s.", "r²SCAN single point with band energies, 3 runs (4 atoms, bands at 34 k-points): from 5 s (6×6×6 k-mesh) to 5 s (5×5×5 k-mesh) on 4 vCPUs (AMD EPYC), summing to 15 s.", "Together these used 2.5 vCPU-minutes."]}}